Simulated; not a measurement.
{"fragment": "CH2CHCHC", "formula": "C4H4", "face": "C54-TiSi₂(131)", "about": "Part of a network of reactions for the thermal atomic layer deposition of TiSi2 on itself. The slab was cut from the crystal at rev-vdW-DF2's lattice (a = 4.805, b = 8.267, c = 8.541 Å), and is 7.5 Å thick, with its lowest 50% of atoms held and Si and Ti outermost. In rev-vdW-DF2 its surface energy is 10% above that of the lowest face that was tried, (111), at chemical potentials midway between those of the film's equilibria with its two neighbouring solids. In rev-vdW-DF2's tests of this slab with Cl, CO and an adatom, a finer k-mesh than the energies' moved an energy of adsorption by up to 0.01 eV (0.8%), a wider cell (where the site was the same) by 0.008 eV (0.5%), and more held layers by 0.01 eV (0.7%), where the percentages are of those energies' mean size. By rev-vdW-DF2's static energies this ending would take up more Si even at the film's Si-poor limit, so a lone fragment here binds to a face that would probably be partly covered. The film is taken to be this form of the crystal, though it may grow in another, or be amorphous.", "method": "Plane-wave PAW DFT. rev-vdW-DF2 made the structures and vibrations, from starts that learned potentials proposed, and r²SCAN+rVV10, optB88-vdW and RPBE are single points on those structures. optB88-vdW is close kin to rev-vdW-DF2, so their agreement shows little, and RPBE has no dispersion, so it binds large fragments too weakly. A star marks what is adsorbed. Each fragment is alone in its cell on a clean face, where a film that grows is crowded and rough. Energies are electronic, with no zero-point energy unless they say so. The slab is Ti24Si48, with its lowest 36 atoms held, in a cell of 1.11 nm² by 25 Å, with a dipole correction. Its k-mesh is 2×2 shifted for structures and 3×3 shifted for energies, which are extrapolated from a Gaussian smearing of 0.2 eV. Each energy had a search for lower electronic states. rev-vdW-DF2's also tested for a magnet, and the other methods have spin only where it found one. Free molecules and solids were relaxed in rev-vdW-DF2 too, in cells and meshes of their own, and each method has one cutoff for them and the slab. Atoms count as bonded within 1.22 times the sum of their covalent radii plus 0.1 Å, and hollows of different stacking aren't told apart. Wavenumbers are with the slab held still, so by the reduced mass the stretch of a bond to one of its atoms is too low, by up to about half where that atom is much the lighter.", "search": "The learned potential PET-MAD relaxed 112 starts, which were made by docking it at random sites. It then tried 64 changes to the lowest. Another learned potential relaxed 144 more starts. DFT relaxed 5 of the proposed structures.", "known_errors": ["Against 9 binding energies of H, O and small molecules on Ru, Rh and Ir, derived from measurements, the mean absolute error was 0.33 eV (29% of the mean size) in rev-vdW-DF2, 0.49 (43%) in r²SCAN+rVV10, 0.33 (29%) in optB88-vdW and 0.29 (25%) in RPBE. In rev-vdW-DF2, all of them were too strong. RPBE's error is mostly that of NH₃ and two alkanes, which it binds too weakly or not at all. In rev-vdW-DF2, 7 differences between them of over 0.2 eV (0.61 on average) were 25% off, and 100% had the right sign. So rev-vdW-DF2 missed our pass mark (0.2 eV and 25%, with differences under 50% off and 85% right in sign). Trends between faces are barely tested. No measured case had a halogen, a precursor or a large ligand, or was on Mo or a compound.", "A random 75 early fragments were searched again, about three times as hard and from another seed. In rev-vdW-DF2 that found a state over 0.1 eV lower (3% of a mean formation energy) in 6 of them, by at most 0.8 eV. The larger ones among them had had about 50 to 65 starts on PET-MAD, where later ones have 112."], "first_starts_that_became_something_else_on_PET-MAD": {"CH2CCHC* + H*": 1, "cyclo[CCH(CH2)CH]*": 1}, "formation_energy_eV": {"reaction": "4 CH4(g) → CH2CHCHC* + 6 H2(g)", "rev-vdW-DF2": 3.3, "r²SCAN+rVV10": 3.83, "optB88-vdW": 3.24, "RPBE": 4.69, "range": "1.45 eV, 39% of their mean size (0.59 eV without RPBE)", "signs": "agree"}, "in_rev-vdW-DF2": {"bonded": "C to 2 Si and 1 Ti; C to 1 Ti (×3)", "bonds_to_the_slab_Å": {"C1–Si(s)": [1.89, 1.9], "C1–Ti(s)": [2.22], "C2–Ti(s)": [2.36], "C4–Ti(s)": [2.64], "C6–Ti(s)": [2.3]}, "own_bonds_Å": {"C1–C2": 1.42, "C2–H3": 1.1, "C2–C4": 1.44, "C4–H5": 1.1, "C4–C6": 1.41, "C6–H7": 1.09, "C6–H8": 1.09}, "bader_charge_e": -1.95, "bader_charges_e": {"C1": -1.54, "C2": -0.13, "H3": 0.03, "C4": -0.11, "H5": 0.02, "C6": -0.28, "H7": 0.03, "H8": 0.03}, "work_function_eV": {"clean": 4.38, "with_it": 4.3}, "d_band_centre_of_the_bonded_atoms_when_clean_eV": 1.09, "largest_move_of_a_slab_atom_Å": 0.21, "wavenumbers_cm-1": "115 219 235 278 359 396 488 531 606 685 725 811 897 926 1140 1188 1214 1292 1388 1465 2991 3004 3009 3088", "poses_and_their_eV_above_it_on_the_structures_mesh": [["C to 2 Si and 1 Ti; C to 1 Ti (×3)", 0.0], ["C to 1 Si and 2 Ti; C to 1 Ti (×3)", 0.3], ["C to 2 Si and 1 Ti; C to 1 Ti (×2)", 0.32], ["C to 2 Si and 2 Ti; C to 1 Ti; C to 1 Si", 0.48]], "structure_Å": "C1 0.00 0.00 1.09; C2 0.44 1.18 1.74; H3 1.45 1.25 2.15; C4 -0.44 2.31 1.96; H5 -1.51 2.06 1.93; C6 -0.11 3.63 2.31; H7 -0.89 4.24 2.77; H8 0.92 3.88 2.57; Ti(s) 0.52 1.33 -0.61; Si(s) 1.06 -1.28 0.16; Si(s) -1.63 -0.11 0.14; Ti(s) -0.34 4.16 0.08"}, "run_times": ["a search for a fragment's poses with the learned potential PET-MAD (80 atoms): 459 s on 16 vCPUs (AMD EPYC).", "relaxations with a learned potential, and not DFT (80 atoms): 25 s on one shared H100.", "rev-vdW-DF2 relaxation of a slab, 6 runs (72 to 80 atoms): 31 to 153 s each on 16 vCPUs (AMD EPYC, Intel Xeon).", "rev-vdW-DF2 single point on a slab, with a search for lower electronic states, 3 runs (72 to 80 atoms): 14 to 485 s each on 16 vCPUs (AMD EPYC, Intel Xeon).", "r²SCAN+rVV10 single point on a slab, with a search for lower electronic states, 2 runs (72 to 80 atoms): 104 to 345 s each on 16 vCPUs (AMD EPYC, Intel Xeon).", "optB88-vdW single point on a slab, with a search for lower electronic states, 2 runs (72 to 80 atoms): 31 to 49 s each on 16 vCPUs (AMD EPYC, Intel Xeon).", "RPBE single point on a slab, with a search for lower electronic states, 2 runs (72 to 80 atoms): 40 to 101 s each on 16 vCPUs (Intel Xeon).", "rev-vdW-DF2 force constants of an adsorbate by finite differences in the DFT code, 2 runs (80 atoms): 545 to 585 s each on 16 vCPUs (AMD EPYC, Intel Xeon)."]}